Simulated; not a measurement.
{"step": "Ta(N(CH3)2)5* → Ta(CH3NCH2)(N(CH3)2)4* + H*", "face": "ε-TaN(10-11)", "about": "Part of a network of reactions for the thermal atomic layer deposition of TaN on itself. The slab was cut from the crystal at rev-vdW-DF2's lattice (a = 5.210, c = 2.913 Å), and is 9.2 Å thick, with its lowest 58% of atoms held and N outermost. In rev-vdW-DF2 it had the lowest surface energy of 12 endings with the film's own formula, of 4 low-index faces that aren't polar, each in its smallest cell. In rev-vdW-DF2's tests of this slab with Cl, CO and an adatom, a finer k-mesh than the energies' moved an energy of adsorption by up to 0.02 eV (0.7%), a wider cell (where the site was the same) by 0.006 eV (0.3%), and more held layers by 0.03 eV (1.1%), where the percentages are of those energies' mean size. Vibrations are taken on a rigid slab, so by the reduced mass the stretch of a bond to one of its N, other than H's, can be a quarter or more too low. The film is taken to be this form of the crystal, though it may grow in another, or be amorphous.", "method": "Plane-wave PAW DFT in our DFT code. rev-vdW-DF2 made the structures and vibrations, from starts that learned potentials proposed, and r²SCAN+rVV10, optB88-vdW and RPBE are single points on those structures. optB88-vdW is close kin to rev-vdW-DF2, so their agreement shows little, and RPBE has no dispersion, so it binds large fragments too weakly. A star marks what is adsorbed. Each fragment is alone in its cell on a clean face, where a film that grows is crowded and rough. Energies are electronic, with no zero-point energy unless they say so. The slab is Ta84N84, with its lowest 98 atoms held, in a cell of 1.96 nm² by 27.5 Å, with a dipole correction. Its k-mesh is 2×2 shifted for structures and 2×2 shifted for energies, which are extrapolated from a Gaussian smearing of 0.2 eV. Each energy had a search for lower electronic states. rev-vdW-DF2's also tested for a magnet, and the other methods have spin only where it found one. Wavenumbers are with the slab held still, so by the reduced mass the stretch of a bond to one of its atoms is too low, by up to about half where that atom is much the lighter. Reactants and products are each at their lowest found, and apart, from runs that aren't among those timed here. For a metal complex that any cycle doses, a whole silane, H2, O2, O3 and N2O, that is only among the forms in which it lands from the gas. Free molecules and solids were relaxed in rev-vdW-DF2 too, in cells and meshes of their own, and each method has one cutoff for them and the slab. Atoms count as bonded within 1.22 times the sum of their covalent radii plus 0.1 Å, and hollows of different stacking aren't told apart.", "search": "The learned potential PET-MAD began 18 scans and 40 guesses with the bonds half made, and refined the lowest, which it also tried at 24 other places. Another learned potential climbed from 32 copies of the lowest tops. DFT tried 3 of the lowest paths, and a lower one may exist. Moves between sites and conformers are taken to be faster than the step. One calculator jumped between all these structures, which is the likely cause of any warning on its trajectory's energy.", "known_errors": ["Against 15 barriers of small molecules on Ru, Rh, Ir and NiAl, derived from measurements (three are those of functionals that match molecular beams, one of them RPBE), the mean absolute error was 0.41 eV (46% of the mean size) in rev-vdW-DF2, 0.50 (55%) in r²SCAN+rVV10, 0.35 (39%) in optB88-vdW and 0.16 (18%) in RPBE. On average rev-vdW-DF2 put the 7 from the gas 0.56 eV (77%) too low, the 5 splittings on the surface 0.29 eV (31%) too low and the 3 recombinations 0.28 eV (22%) too high. In rev-vdW-DF2, 29 differences between them of over 0.2 eV (0.87 on average) were 58% off, and 86% had the right sign. So rev-vdW-DF2 missed our pass mark (0.2 eV and 25%, with differences under 50% off and 85% right in sign). RPBE met it. Trends between faces are barely tested. No measured case had a halogen, a precursor or a large ligand, or was on Mo or a silicide.", "In all 26 whole reactions that were checked against tabulated enthalpies (of metal halides, carbonyls and RuO₄), all four methods put the way from the gaseous precursor to the film too far uphill, by a mean 1.6 to 1.9 eV a molecule (47% to 57% of the mean size). Their spread doesn't show this error, and how it's shared among the steps is unknown.", "A random 162 steps were searched again on PET-MAD alone, about three times as hard and from another seed. In rev-vdW-DF2 its top was over 0.1 eV lower (about 14% of a typical barrier) in 24, and that much higher in 11. Only 10 of the lower ones were converged saddles that lead to the products, and those were at most 0.5 eV lower.", "As a test of the program alone, VASP made r²SCAN+rVV10 single points on the same structures for 1099 steps of smaller fragments without spin. Its barriers differed from our DFT code's by a mean 0.004 eV (0.6% of their mean size), and by at most 0.03."], "outcome": "The top is a saddle that was converged on DFT's forces, with a negative curvature along its mode. DFT relaxations from its two sides gave the structures before and after it. Those could stop at 0.05 eV/Å, so either may be a shelf and no true minimum.", "top_above_the_reactants_eV": {"r²SCAN+rVV10": 0.32, "optB88-vdW": 0.4, "RPBE": 0.48}, "top_above_the_free_molecule_eV": {"r²SCAN+rVV10": -2.86, "optB88-vdW": -2.44, "RPBE": 1.14, "signs": "differ, but only by RPBE's"}, "reaction_energy_eV": {"rev-vdW-DF2": -1.32, "r²SCAN+rVV10": -1.44, "optB88-vdW": -1.29, "RPBE": -1.27, "range": "0.17 eV, 13% of their mean size (0.15 eV without RPBE)", "signs": "agree"}, "rates": {"about": "By transition-state theory, at kT/h over the highest in free energy of the top and the two sides, with no tunnelling, diffusion or count of equivalent paths. Where two fragments meet, a constant is per site, and is to be multiplied by both coverages. The adsorbate's atoms vibrate harmonically on a rigid slab, with imaginary modes and those under 50 cm⁻¹ raised to that, which understates the entropy of what is loosely bound.", "°C": [200, 300, 400], "forward": {"rev-vdW-DF2_zero_point_change_to_the_top_eV": -0.16, "rev-vdW-DF2_prefactor_over_the_top_at_300_°C_per_s": "3.2e+12", "log10_rate_constant_per_s": {"rev-vdW-DF2": [10.8, 11.1, 11.4], "r²SCAN+rVV10": [10.7, 11.1, 11.3], "optB88-vdW": [9.9, 10.4, 10.8], "RPBE": [9.0, 9.7, 10.1], "range": [1.8, 1.4, 1.3], "range_without_RPBE": [0.9, 0.7, 0.6]}}, "backward": {"rev-vdW-DF2_zero_point_change_to_the_top_eV": -0.03, "rev-vdW-DF2_prefactor_over_the_top_at_300_°C_per_s": "1.2e+12", "log10_rate_constant_per_s": {"rev-vdW-DF2": [-5.0, -2.1, 0.1], "r²SCAN+rVV10": [-6.4, -3.2, -0.9], "optB88-vdW": [-5.6, -2.5, -0.3], "RPBE": [-6.3, -3.1, -0.8], "range": [1.4, 1.1, 1.0], "range_without_RPBE": [1.4, 1.1, 1.0]}}, "from_the_gas": {"about": "Of an ideal gas that is trapped at every collision, and then either leaves or takes this step, on 15 sites a nm².", "collisions_per_site_and_s_at_10_Pa": [4000.0, 3700.0, 3400.0], "log10_chance_per_collision": {"rev-vdW-DF2": [0.0, 0.0, 0.0], "r²SCAN+rVV10": [0.0, 0.0, 0.0], "optB88-vdW": [0.0, 0.0, 0.0], "RPBE": [-22.0, -19.9, -18.5], "range": [22.0, 19.9, 18.5], "range_without_RPBE": [0.0, 0.0, 0.0]}}}, "in_rev-vdW-DF2": {"apart": {"Ta(N(CH3)2)5*": "Ta to 1 N and 2 Ta; N to 1 Ta (×2); C to 1 Ta; H to 1 Ta", "Ta(CH3NCH2)(N(CH3)2)4*": "Ta to 1 N and 2 Ta; C to 2 Ta; N to 1 Ta (×2); C to 1 Ta; H to 1 Ta", "H*": "H to 2 Ta"}, "along_the_path": {"before": {"eV_against_the_top_on_the_structures_mesh": -0.32, "parting_C25–H26_Å": 1.1, "bonded": "Ta to 1 N and 2 Ta; N to 1 Ta (×2); C to 1 Ta; H to 1 Ta"}, "top": {"eV_against_the_top_on_the_structures_mesh": 0.0, "parting_C25–H26_Å": 1.41, "bonded": "Ta to 1 N and 2 Ta; N to 1 Ta (×2); C to 1 Ta (×2); H to 1 Ta (×2)"}, "after": {"eV_against_the_top_on_the_structures_mesh": -1.13, "parting_C25–H26_Å": 2.44, "bonded": "Ta to 1 N and 2 Ta; N to 1 Ta (×2); C to 1 Ta; H to 1 Ta; C to 2 Ta; H to 2 Ta"}}, "at_the_top": {"bonds_to_the_slab_Å": {"Ta1–N(s)": [2.13], "Ta1–Ta(s)": [3.23, 3.48], "N6–Ta(s)": [2.28], "C7–Ta(s)": [2.71], "H9–Ta(s)": [2.09], "N24–Ta(s)": [2.2], "C25–Ta(s)": [2.41], "H26–Ta(s)": [1.93]}, "own_bonds_Å": {"Ta1–N6": 2.3, "C2–N6": 1.48, "N6–C7": 1.47, "C7–H9": 1.17, "Ta1–N15": 2.02, "C11–N15": 1.46, "N15–C16": 1.45, "Ta1–N24": 2.29, "C20–N24": 1.48, "N24–C25": 1.44, "Ta1–N33": 2.08, "C29–N33": 1.46, "N33–C34": 1.42, "C34–H37": 1.16, "Ta1–N42": 2.1, "C38–N42": 1.46, "N42–C43": 1.46}, "bader_charge_e": -0.48, "bader_charges_e": {"Ta1": 2.47, "C2": 0.27, "N6": -1.13, "C7": 0.2, "C11": 0.33, "N15": -1.11, "C16": 0.34, "C20": 0.32, "N24": -1.16, "C25": 0.07, "C29": 0.34, "N33": -1.11, "C34": 0.36, "C38": 0.33, "N42": -1.09, "C43": 0.34}, "work_function_eV": {"clean": 4.27, "with_it": 3.49}, "d_band_centre_of_the_bonded_atoms_when_clean_eV": 0.84, "largest_move_of_a_slab_atom_Å": 0.2, "wavenumbers_cm-1": "1026i 44 64 74 82 98 103 121 135 142 154 165 169 185 204 206 212 221 235 238 248 260 268 271 278 282 286 292 301 302 308 322 332 343 349 354 373 399 402 408 447 467 476 513 525 533 535 563 682 888 903 926 929 950 999 999 1016 1028 1029 1030 1061 1067 1072 1075 1079 1098 1104 1105 1109 1113 1114 1129 1136 1148 1176 1191 1198 1200 1218 1223 1284 1328 1367 1368 1373 1375 1386 1390 1399 1402 1407 1411 1412 1415 1420 1426 1427 1430 1435 1439 1444 1450 1454 1456 1460 1467 1472 1555 1629 2157 2320 2822 2839 2845 2850 2864 2870 2872 2878 2884 2884 2907 2911 2915 2921 2942 2960 2979 2993 3006 3010 3011 3014 3022 3047 3052 3067 3073"}}, "notes": ["Whatever has over nine atoms other than H is in a wider cell than the rest. Each energy is taken against its own cell's clean slab.", "In RPBE the reactant lies above the free molecule at this structure, so that method's rates here mean little."], "run_times": ["a search for a fragment's poses with the learned potential PET-MAD (214 atoms): 3,731 s on 16 vCPUs (Intel Xeon).", "a search for a step's saddles with the learned potential PET-MAD (214 atoms): 4,222 s on 16 vCPUs (Intel Xeon).", "rev-vdW-DF2 search for a saddle and its ends in our DFT code, with the learned potential PET-MAD choosing the steps, 2 runs (214 atoms): 4,210 to 7,426 s each on 16 vCPUs (AMD EPYC, Intel Xeon).", "rev-vdW-DF2 relaxation of a slab in our DFT code (168 atoms): 202 s on 16 vCPUs (Intel Xeon).", "a run of our DFT code that needed more memory, 2 runs (168 to 214 atoms): 312 to 903 s each on 16 vCPUs (AMD EPYC, Intel Xeon).", "rev-vdW-DF2 single point on a slab in our DFT code, with a search for lower electronic states, 2 runs (168 to 214 atoms): 890 to 4,241 s each on 32 vCPUs (AMD EPYC, Intel Xeon).", "r²SCAN+rVV10 single point on a slab in our DFT code, with a search for lower electronic states, 2 runs (168 to 214 atoms): 947 to 1,000 s each on 16 vCPUs (Intel Xeon).", "optB88-vdW single point on a slab in our DFT code, with a search for lower electronic states, 2 runs (168 to 214 atoms): 496 to 709 s each on 16 vCPUs (Intel Xeon).", "RPBE single point on a slab in our DFT code, with a search for lower electronic states, 2 runs (168 to 214 atoms): 154 to 431 s each on 16 vCPUs (AMD EPYC, Intel Xeon).", "rev-vdW-DF2 single point on a slab in our DFT code, with a search for lower electronic states (168 atoms): 192 s on 16 vCPUs (AMD EPYC).", "searches for saddles and their ends with a learned potential, and not DFT (214 atoms): 38 s on one shared H100.", "rev-vdW-DF2 force constants of an adsorbate by finite differences in our DFT code, 8 runs (214 atoms): 3,985 to 10,434 s each on 16 vCPUs (AMD EPYC, Intel Xeon)."]}